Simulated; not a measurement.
{"formula": "La2ZnSi3", "space_group": "P-6m2", "property": "Bader charges", "method": {"name": "r²SCAN, with Bader's analysis of the density", "program": "our DFT code", "known_error": "In our tests on over 100 crystals, our DFT code's and VASP's mean charges of an element differed by 0.01 e in the median, and by about 0.3 e at most, in perchlorates, where our DFT code's match a calculation with all the electrons."}, "notes": ["Sites are numbered by element in the order of the structure's list, and are given only where an element's atoms differ by 0.05 e or more.", "A Bader charge is not an oxidation state: in a salt it's usually smaller, and in an alloy it also counts how the atoms share the space.", "Our own script averages the atoms' charges, and gives any maximum of the density on a bond between two like atoms of a non-metal or metalloid to those atoms.", "Electrons between the atoms, as in an electride, count as an atom's unless the density has a maximum there."], "structure": {"cell": {"a": 4.173, "c": 8.735}, "sites": [["La", "2g", 0, 0, 0.2566], ["Zn", "1c", "1/3", "2/3", 0], ["Si", "1d", "1/3", "2/3", 0.5], ["Si", "1e", "2/3", "1/3", 0], ["Si", "1f", "2/3", "1/3", 0.5]], "relaxed_in": "r²SCAN", "starting_structure": "a calculated one, made by putting other elements into a structure from the Materials Project or the Crystallography Open Database and relaxing it with the learned potential PET-OMat"}, "values": {"mean_charges_e": {"La": 1.43, "Zn": -0.37, "Si": -0.83}, "charges_of_unlike_sites_e": {"Si1": -0.76, "Si2": -0.99, "Si3": -0.74}, "mean_basin_volumes_Å3": {"La": 22.8, "Zn": 18.6, "Si": 22.5}}, "ground_state": {"method": "r²SCAN", "program": "our DFT code", "energy_above_hull_meV_per_atom": 7, "magnetic_order": "none"}, "notes_on_the_results": {"notes": ["The remaining notes are on the crystal's structure and ground state.", "The crystal lies 7 meV per atom above another structure of this formula, one from Alexandria in space group Fmmm."]}, "run_times": {"this_property": ["Our DFT code, r²SCAN single point with Bader charges (6 atoms, 864 k-points): 18 s on 4 vCPUs (AMD EPYC)."]}}